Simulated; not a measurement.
{"series": "Permittivity and gap: anatase TiO₂ with 1 M for Ti and 2 F for O in 8 formula units, in the lowest arrangement found, stress-free", "what_changes": "M", "about": "These values are gathered from the members' own records, and the series may have further members that aren't given here. A pair of members is compared in the methods that have both. The methods disagree on it if two put it in opposite orders, each by more than any stated margin, and it's otherwise too close to tell if one is within that margin. Signs are counted likewise. A percentage is null where the mean size is within the margin. Agreement between methods doesn't show that they're right.", "quantities": [{"quantity": "1000 over the mean static permittivity", "methods_and_checks": ["DFT in VASP at 0 K, in small ordered cells, from structures that the learned potential PET-MAD proposed. Each functional has its own relaxations. A ferroelectric cell's permittivity is that of one frozen domain. So a dopant or strain that makes it more polar can lower it here, and yet raise it at room temperature, by bringing the Curie point nearer. No such permittivity has a check against measurements. Of the checks against measurements that bear on such cells, r²SCAN+rVV10 passed 1 and missed 3, as the members' records say. It missed the check of changes with doping and alloying. A doped cell is one arrangement in one shape of cell, either of which can decide the sign of a change."], "members": [{"member": "Ba", "r²SCAN+rVV10": 25.2, "PBEsol": 23.4, "LDA": 28.5}, {"member": "Be", "note": "By formal charges, its ions' shifts give a polarisation in µC/cm² of 17.5 in r²SCAN+rVV10, 17.5 in PBEsol and 17.1 in the LDA. Its own record lists a doubt.", "r²SCAN+rVV10": 27.7, "PBEsol": 25.4, "LDA": 29.6}, {"member": "Ca", "note": "By formal charges, its ions' shifts give a polarisation in µC/cm² of 0 in r²SCAN+rVV10, 0 in PBEsol and 7.4 in the LDA. The anatase cell ends in another form in the LDA than in r²SCAN+rVV10 and PBEsol, so their values are for different structures, in which some distances differ by about 2.3 Å or more, even at one volume. Its own record lists a doubt.", "r²SCAN+rVV10": 27.6, "PBEsol": 26.1, "LDA": 22.9}, {"member": "Mg", "note": "By formal charges, its ions' shifts give a polarisation in µC/cm² of 8.9 in r²SCAN+rVV10, 9 in PBEsol and 8.3 in the LDA.", "r²SCAN+rVV10": 25.8, "PBEsol": 23.0, "LDA": 28.0}, {"member": "Pb", "r²SCAN+rVV10": 24.5, "PBEsol": 23.1, "LDA": 27.5}, {"member": "Sr", "r²SCAN+rVV10": 26.6, "PBEsol": 25.0, "LDA": 29.9}, {"member": "Zn", "r²SCAN+rVV10": 21.8, "PBEsol": 20.0, "LDA": 25.0}], "agreement": {"margin": 0.4, "all methods": {"on_each_member's_sign": {"agree": 7, "disagree": 0}, "on_each_pair's_order": {"agree": 11, "disagree": 7, "too_close_to_tell": 3}}, "PBEsol against r²SCAN+rVV10": {"on_each_member's_sign": {"agree": 7, "disagree": 0}, "on_each_pair's_order": {"agree": 16, "disagree": 0, "too_close_to_tell": 5}, "mean_difference": -1.89, "mean_absolute_difference_as_percent_of_the_mean_size": 7.4, "mean_absolute_difference_in_changes_between_members_as_percent_of_their_mean_size": 23.7}, "LDA against r²SCAN+rVV10": {"on_each_member's_sign": {"agree": 7, "disagree": 0}, "on_each_pair's_order": {"agree": 13, "disagree": 6, "too_close_to_tell": 2}, "mean_difference": 1.74, "mean_absolute_difference_as_percent_of_the_mean_size": 12.1, "mean_absolute_difference_in_changes_between_members_as_percent_of_their_mean_size": 109.9}}}, {"quantity": "the permittivity between fields of ±1 MV/cm along the most polarisable axis", "methods_and_checks": ["DFT in VASP at 0 K, in small ordered cells, from structures that the learned potential PET-MAD proposed. Each functional has its own relaxations. Of the checks against measurements that bear on such cells, r²SCAN+rVV10 passed none and missed 1, as the members' records say. A doped cell is one arrangement in one shape of cell, either of which can decide the sign of a change."], "members": [{"member": "Ba", "r²SCAN+rVV10": 46.7, "PBEsol": 49.8, "LDA": 40.4}, {"member": "Be", "note": "Its own record lists a doubt.", "r²SCAN+rVV10": 48.7, "PBEsol": 52.5, "LDA": 42.9}, {"member": "Ca", "note": "The anatase cell ends in another form in the LDA than in r²SCAN+rVV10 and PBEsol, so their values are for different structures, in which some distances differ by about 2.3 Å or more, even at one volume. Its own record lists a doubt.", "r²SCAN+rVV10": 43.8, "PBEsol": 46.4, "LDA": 67.0}, {"member": "Mg", "r²SCAN+rVV10": 53.4, "PBEsol": 60.2, "LDA": 48.1}, {"member": "Pb", "r²SCAN+rVV10": 47.2, "PBEsol": 50.8, "LDA": 41.8}, {"member": "Sr", "r²SCAN+rVV10": 45.2, "PBEsol": 47.5, "LDA": 39.0}, {"member": "Zn", "r²SCAN+rVV10": 55.6, "PBEsol": 60.0, "LDA": 47.0}], "agreement": {"margin": 1.4, "all methods": {"on_each_member's_sign": {"agree": 7, "disagree": 0}, "on_each_pair's_order": {"agree": 11, "disagree": 5, "too_close_to_tell": 5}}, "PBEsol against r²SCAN+rVV10": {"on_each_member's_sign": {"agree": 7, "disagree": 0}, "on_each_pair's_order": {"agree": 18, "disagree": 0, "too_close_to_tell": 3}, "mean_difference": 3.8, "mean_absolute_difference_as_percent_of_the_mean_size": 7.8, "mean_absolute_difference_in_changes_between_members_as_percent_of_their_mean_size": 33.1}, "LDA against r²SCAN+rVV10": {"on_each_member's_sign": {"agree": 7, "disagree": 0}, "on_each_pair's_order": {"agree": 11, "disagree": 5, "too_close_to_tell": 5}, "mean_difference": -2.06, "mean_absolute_difference_as_percent_of_the_mean_size": 17.9, "mean_absolute_difference_in_changes_between_members_as_percent_of_their_mean_size": 182.5}}}, {"quantity": "the gap, in eV", "methods_and_checks": ["DFT in VASP at 0 K, in small ordered cells, from structures that the learned potential PET-MAD proposed. Each functional has its own relaxations, but for the hybrids and any G₀W₀, which are on the r²SCAN+rVV10 structures. Of the checks against measurements that bear on such cells, HSE06 passed 1 and missed none, as the members' records say. A doped cell is one arrangement in one shape of cell, either of which can decide the sign of a change."], "members": [{"member": "Ba", "r²SCAN+rVV10": 2.38, "PBEsol": 1.99, "LDA": 1.96, "HSE06": 3.55, "dielectric-dependent hybrid": 3.64}, {"member": "Be", "note": "Its own record lists a doubt.", "r²SCAN+rVV10": 2.63, "PBEsol": 2.21, "LDA": 2.18, "HSE06": 3.8, "dielectric-dependent hybrid": 3.85}, {"member": "Ca", "note": "The anatase cell ends in another form in the LDA than in r²SCAN+rVV10 and PBEsol, so their values are for different structures, in which some distances differ by about 2.3 Å or more, even at one volume. Its own record lists a doubt.", "r²SCAN+rVV10": 2.52, "PBEsol": 2.13, "LDA": 2.09, "HSE06": 3.7, "dielectric-dependent hybrid": 3.81}, {"member": "Mg", "r²SCAN+rVV10": 2.43, "PBEsol": 2.03, "LDA": 1.99, "HSE06": 3.58, "dielectric-dependent hybrid": 3.66}, {"member": "Pb", "r²SCAN+rVV10": 2.42, "PBEsol": 2.03, "LDA": 1.97, "HSE06": 3.31, "dielectric-dependent hybrid": 3.41}, {"member": "Sr", "r²SCAN+rVV10": 2.45, "PBEsol": 2.06, "LDA": 2.04, "HSE06": 3.63, "dielectric-dependent hybrid": 3.74}, {"member": "Zn", "r²SCAN+rVV10": 2.42, "PBEsol": 2.04, "LDA": 1.99, "HSE06": 3.61, "dielectric-dependent hybrid": 3.6}], "agreement": {"margin": 0.02, "all methods": {"on_each_member's_sign": {"agree": 7, "disagree": 0}, "on_each_pair's_order": {"agree": 13, "disagree": 3, "too_close_to_tell": 5}}, "PBEsol against r²SCAN+rVV10": {"on_each_member's_sign": {"agree": 7, "disagree": 0}, "on_each_pair's_order": {"agree": 16, "disagree": 0, "too_close_to_tell": 5}, "mean_difference": -0.394, "mean_absolute_difference_as_percent_of_the_mean_size": 16.0, "mean_absolute_difference_in_changes_between_members_as_percent_of_their_mean_size": 14.3}, "LDA against r²SCAN+rVV10": {"on_each_member's_sign": {"agree": 7, "disagree": 0}, "on_each_pair's_order": {"agree": 16, "disagree": 0, "too_close_to_tell": 5}, "mean_difference": -0.433, "mean_absolute_difference_as_percent_of_the_mean_size": 17.6, "mean_absolute_difference_in_changes_between_members_as_percent_of_their_mean_size": 19.4}, "HSE06 against r²SCAN+rVV10": {"on_each_member's_sign": {"agree": 7, "disagree": 0}, "on_each_pair's_order": {"agree": 15, "disagree": 1, "too_close_to_tell": 5}, "mean_difference": 1.13, "mean_absolute_difference_as_percent_of_the_mean_size": 46.0, "mean_absolute_difference_in_changes_between_members_as_percent_of_their_mean_size": 99.0}, "dielectric-dependent hybrid against r²SCAN+rVV10": {"on_each_member's_sign": {"agree": 7, "disagree": 0}, "on_each_pair's_order": {"agree": 14, "disagree": 2, "too_close_to_tell": 5}, "mean_difference": 1.21, "mean_absolute_difference_as_percent_of_the_mean_size": 49.0, "mean_absolute_difference_in_changes_between_members_as_percent_of_their_mean_size": 118.4}}}]}